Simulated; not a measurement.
{"formula": "MgInAlTe4", "space_group": "I-4", "property": "point defect", "of": {"defect": "In on Al's site"}, "method": {"name": "HSE06 supercell at one k-point, with the atoms held where r²SCAN+rVV10 left them after a search in PBEsol, and corrected for its size", "program": "VASP 6.6.1, with our DFT code for the band gap and the permittivities, and pydefect 0.10.1 for the correction"}, "notes": ["Charges from +2 to −2 were calculated, in a supercell of 56 atoms whose images lie 12.4 Å apart. There, at one mean-value k-point, away from Γ, VASP relaxed 14 defect structures with PBEsol, and then, with r²SCAN+rVV10, the best at each charge that the defect held. A relaxation stops, often at its first step in the second functional, once it is predicted to gain under 4 meV more in the first or 8 meV in the second, and that gain is counted. One that runs out of steps may have up to 50 meV left. The size correction (after Kumagai and Oba) uses a static permittivity of 9.2 to 10.1 by axis.", "An electron that might trap itself beside it wasn't sought. Only the nearest neighbours are listed, so longer bonds may be left out.", "The remaining notes are on the crystal's structure and ground state.", "The gap in r²SCAN+rVV10 is typically 20 to 30% too narrow, by our tests.", "With spin–orbit coupling a gap in r²SCAN+rVV10 is usually too narrow, so it needn't be nearer the real one than the gap without."], "values": {"host_band_gap_eV": 2.18, "stable_charges": [0], "transition_levels": []}, "structure": {"cell": {"a": 6.198, "c": 12.212}, "sites": [["Mg", "2a", 0, 0, 0], ["In", "2c", 0, 0.5, 0.25], ["Al", "2b", 0, 0, 0.5], ["Te", "8g", 0.2144, 0.2608, 0.6303]], "relaxed_in": "r²SCAN+rVV10", "starting_structure": "a calculated one, made by putting other elements into a structure from the Materials Project or the Crystallography Open Database and relaxing it with the learned potential PET-OMat"}, "ground_state": {"method": "r²SCAN+rVV10", "program": "our DFT code", "energy_above_hull_meV_per_atom": 0, "magnetic_order": "none"}, "notes_on_the_results": {"notes": ["VASP then ran HSE06 on two of the defect's structures and on the perfect cell, with the atoms held. Those are the states that were stable in r²SCAN or might become so, and the hybrid hasn't tested any other charge. The valence-band top is the perfect cell's highest level, moved by r²SCAN's step from its k-point to the true top, and the gap of 2.2 eV is HSE06's by our DFT code. These values leave out spin–orbit coupling, which narrows the ground state's gap by 0.24 eV.", "The defect is neutral at every Fermi level, with no level found in the gap. No positive state was found to be stable in the gap. No negative state was found to be stable in the gap (though the crossing (0/−2) lies only 0.13 eV inside the conduction band).", "Counting from the valence-band top, the study from r²SCAN+rVV10's energies, in the same gap, has no level in the gap.", "At a charge of 0, it has 4 Te at 2.80 Å, where Al had 4 Te at 2.63 Å."], "on_the_method": {"known_error": "This sort of defect wasn't checked systematically, but donors' levels deeper than 0.1 eV were 0.3 eV from measured ones on average, and anion vacancies' 0.5 eV."}}, "run_times": {"this_property": ["Our DFT code, r²SCAN single point, 2 runs (7 atoms): 9 s (36 k-points) and 17 s (200 k-points) on 4 vCPUs (AMD EPYC).", "Our DFT code, r²SCAN single point with band energies, 2 runs (7 atoms, 36 k-points): 12 s (bands at 27 k-points) and 20 s (bands at 62 k-points) on 4 vCPUs (AMD EPYC).", "Our DFT code, HSE06 single point with band energies (7 atoms, 4×4×4 k-mesh, bands at 2 k-points): 43 s on 16 vCPUs (AMD EPYC).", "Our DFT code, r²SCAN single point with band energies (7 atoms, 75 k-points, bands at 4 k-points): 11 s on 4 vCPUs (Intel Xeon 6975P-C).", "Our DFT code, r²SCAN DFPT Γ-point phonons, permittivity and Born charges with their ground state (7 atoms, 75 k-points, 7×7×7 k-mesh for the density and further k-points of its own for the field's response): 2.9 min on 4 vCPUs (AMD EPYC).", "pydefect, finite-size charge corrections, 15 runs: 2 to 3 s each on 4 vCPUs (AMD EPYC), summing to 43 s.", "Its runs, timed or not, include those on the perfect crystal, and the semilocal search for the defect's structures."]}}